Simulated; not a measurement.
{"material": "amorphous B₅₃Si₃₂C₁₅ at 2.195 g/cm³", "family": "covalent amorphous films", "design": {"base": "B", "second": "Si", "second_percent": 32, "third": "C", "third_percent": 15, "fourth": null, "fourth_percent": 0, "packing": 89}, "nominal_atomic_percent": {"B": 53.0, "C": 15.0, "Si": 32.0}, "method": "One cell of this glass, which learned potentials quenched from the melt and DFT then relaxed. One cell's values scatter about the glass's. Springs hindered gas molecules from forming while it was hot, and where there is Si they also hinder any O from bonding to C or H. The density is an input. So fast a quench leaves far more dangling bonds than a real film has, and the composition may really crystallise or unmix. VASP then calculated the cells in r²SCAN+rVV10 at one k-point, without spin. A cell counts as relaxed if no force is over 0.15 eV/Å. A learned potential proposes how the ions follow a strain or a field, and directions in which it slides are pinned. That can leave one cell's modulus a fifth too high. The moduli are Voigt's averages, an upper bound. Neighbours are counted within 0.4 Å of the sum of their covalent radii but not across four-membered rings, and their means are over the atoms other than hydrogen. The mean bond length averages each kind of bond's median, and leaves out bonds to hydrogen. The formation energy is from the elements' crystals and molecules, whose runs had their own cutoff and k-meshes, with no correction. The electrons' responses are plain r²SCAN's. The spectrum is of independent electrons on a finer mesh, with the empty bands raised by HSE06's shift. The index is at 633 nm, from ε∞ in a finite field, with that spectrum's dispersion. A defect's absorption can pull a cell's index below √ε∞.", "check_against_measurements": {"summary": "Against measurements on deposited films, at their measured densities, this method's mean error, and its root-mean-square error in a change, were: Young's modulus 15% high and 31% (9 cases, and 4 with no value); index 31% high and 76% (10 cases, and 7 with no value); dielectric constant κ 4% low and 23% (13 cases, and 1 with no value). Over amorphous materials of all sorts, they were 1% high and 2% for 50 bond lengths, and 1% high and 13% for 53 coordination numbers. The index did no better than predicting no change. No formation energy or thermal conductivity was compared.", "properties": {"Young's modulus": {"bar": "missed, with an error in a change of 31%, against a bar of 22% and 143% for predicting no change", "least_change_taken_as_resolved": "37%"}, "dielectric constant κ": {"bar": "missed, with an error in a change of 23%, against a bar of 15% and 40% for predicting no change", "least_change_taken_as_resolved": "27%"}, "mean bond length": {"bar": "missed, with an error in a change of 2.7% among films, against a bar of 2% and 22% for predicting no change", "least_change_taken_as_resolved": "4%"}, "mean coordination number": {"bar": "missed, with an error in a change of 13% (15% among films), against a bar of 10% and 69% for predicting no change", "least_change_taken_as_resolved": "17%"}}, "failed": {"refractive index": "an error in a change of 76%, against a bar of 3.5% and 18% for predicting no change"}}, "atoms_in_the_cell": {"B": 52, "C": 15, "Si": 31}, "density_g_per_cm3": 2.195, "youngs_modulus_gpa": 176.328, "mean_coordination": 4.531, "mean_bond_length_angstrom": 1.915, "formation_energy_ev_per_atom": 0.337, "pressure_gpa": -8.035, "bulk_modulus_gpa": 94.038, "shear_modulus_gpa": 74.244, "hse06_gap_between_levels_at_gamma_ev": 0.679, "failures": ["It gave no response to a field. The electrons didn't reach self-consistency."], "structure_from_the_learned_potential": {"cubic_cell_side_angstrom": 10.686, "positions_angstrom": {"B": [[9.644, 9.963, 1.178], [1.025, 4.817, 1.208], [5.611, 4.5, 9.618], [2.886, 4.584, 9.022], [1.715, 8.73, 1.327], [5.675, 9.164, 8.033], [6.859, 8.115, 7.003], [7.527, 5.747, 1.118], [7.697, 7.028, 8.073], [1.851, 1.214, 4.742], [5.76, 8.465, 9.89], [3.992, 6.371, 0.879], [8.289, 10.262, 0.082], [6.134, 4.722, 1.847], [9.985, 4.282, 9.638], [4.075, 5.376, 10.15], [8.507, 7.594, 9.547], [1.481, 7.908, 6.777], [5.721, 7.492, 8.225], [9.863, 7.092, 10.685], [3.561, 2.724, 8.844], [0.466, 8.124, 7.987], [6.882, 2.974, 1.103], [10.074, 10.004, 10.111], [7.417, 8.67, 10.457], [4.273, 6.605, 7.409], [3.292, 6.159, 8.765], [2.762, 9.138, 7.202], [4.263, 8.398, 7.399], [10.535, 5.494, 0.062], [8.651, 9.352, 9.291], [10.325, 0.528, 2.205], [3.146, 7.774, 1.487], [7.727, 0.904, 6.514], [8.085, 5.441, 7.754], [4.49, 9.615, 10.666], [2.777, 7.493, 7.883], [8.128, 9.033, 1.444], [0.368, 8.005, 2.458], [6.732, 4.567, 0.193], [8.21, 7.313, 0.702], [0.946, 6.628, 3.281], [5.099, 6.011, 8.838], [3.114, 6.274, 2.38], [9.716, 3.252, 8.22], [4.461, 5.11, 2.205], [8.46, 4.171, 8.907], [0.148, 8.609, 0.429], [9.608, 8.119, 1.553], [10.183, 8.329, 9.369], [6.866, 4.23, 8.284], [4.577, 7.973, 0.464]], "C": [[4.923, 1.188, 4.469], [3.026, 1.182, 1.636], [2.186, 4.722, 5.55], [2.158, 3.403, 8.459], [1.499, 3.361, 0.816], [1.231, 2.358, 3.749], [5.053, 3.656, 5.63], [4.132, 1.378, 8.154], [6.649, 3.345, 2.645], [2.22, 10.417, 4.198], [2.285, 1.676, 6.164], [3.811, 3.752, 2.788], [10.269, 3.377, 6.757], [1.614, 5.445, 2.582], [4.153, 3.694, 10.013]], "Si": [[10.088, 1.821, 3.701], [0.948, 0.528, 9.547], [2.484, 0.441, 7.659], [8.94, 2.364, 5.75], [8.662, 4.072, 0.467], [7.887, 5.64, 4.925], [4.15, 7.106, 4.194], [4.206, 1.955, 6.183], [6.55, 7.659, 4.941], [5.312, 0.186, 9.184], [4.876, 9.284, 2.077], [1.495, 3.316, 6.685], [2.633, 10.424, 0.46], [3.748, 0.314, 3.177], [3.356, 2.965, 1.078], [7.743, 2.23, 8.345], [6.852, 3.95, 6.214], [7.712, 9.85, 7.563], [2.142, 4.032, 3.727], [1.234, 1.81, 1.937], [0.95, 9.891, 2.896], [5.201, 2.993, 3.794], [2.724, 8.874, 5.218], [6.608, 0.452, 4.795], [1.034, 6.297, 5.455], [8.005, 4.615, 2.841], [6.973, 9.288, 3.175], [3.984, 5.282, 5.823], [7.096, 1.261, 10.455], [0.879, 2.874, 9.779], [9.687, 5.233, 6.397]]}}, "structure_relaxed_by_dft": {"cubic_cell_side_angstrom": 10.686, "positions_angstrom": {"B": [[9.662, 9.964, 1.139], [0.973, 4.77, 1.23], [5.616, 4.521, 9.576], [2.911, 4.595, 9.047], [1.669, 8.735, 1.124], [5.724, 9.169, 8.061], [6.924, 8.152, 7.094], [7.473, 5.819, 1.14], [7.65, 6.947, 8.141], [1.874, 1.188, 4.707], [5.73, 8.527, 9.944], [3.943, 6.34, 0.889], [8.294, 10.298, 0.08], [6.066, 4.784, 1.821], [9.945, 4.267, 9.698], [4.133, 5.421, 10.137], [8.459, 7.616, 9.563], [1.483, 7.934, 6.791], [5.724, 7.475, 8.23], [9.843, 7.104, 0.01], [3.57, 2.725, 8.813], [0.426, 8.138, 7.995], [6.848, 3.012, 1.114], [10.058, 10.015, 10.083], [7.394, 8.711, 10.482], [4.287, 6.582, 7.364], [3.308, 6.189, 8.767], [2.864, 9.153, 7.159], [4.322, 8.364, 7.403], [10.544, 5.506, 0.082], [8.628, 9.38, 9.296], [10.378, 0.454, 2.181], [2.876, 7.637, 1.271], [7.714, 0.957, 6.565], [8.033, 5.4, 7.698], [4.423, 9.625, 10.426], [2.798, 7.5, 7.872], [8.142, 9.068, 1.436], [0.136, 7.889, 2.742], [6.644, 4.614, 0.216], [8.186, 7.34, 0.698], [0.799, 6.529, 3.415], [5.068, 6.034, 8.831], [2.885, 6.209, 2.295], [9.815, 3.213, 8.286], [4.398, 5.116, 2.185], [8.492, 4.062, 8.861], [0.107, 8.645, 0.352], [9.613, 8.132, 1.559], [10.128, 8.341, 9.363], [6.871, 4.192, 8.299], [4.585, 8.138, 0.629]], "C": [[4.918, 1.202, 4.461], [3.118, 1.111, 1.597], [2.244, 4.72, 5.533], [2.19, 3.418, 8.43], [1.49, 3.304, 0.801], [1.261, 2.314, 3.729], [5.111, 3.719, 5.572], [4.166, 1.404, 8.104], [6.713, 3.385, 2.665], [2.206, 10.4, 4.164], [2.33, 1.668, 6.117], [3.812, 3.745, 2.766], [10.329, 3.33, 6.795], [1.466, 5.351, 2.622], [4.137, 3.7, 9.987]], "Si": [[10.14, 1.736, 3.692], [0.951, 0.514, 9.475], [2.522, 0.434, 7.604], [8.922, 2.438, 5.738], [8.587, 4.089, 0.482], [8.034, 5.718, 4.962], [3.794, 7.189, 3.913], [4.23, 1.999, 6.146], [7.16, 7.863, 5.151], [5.333, 0.231, 9.106], [4.931, 8.858, 2.588], [1.565, 3.305, 6.658], [2.685, 10.416, 0.379], [3.802, 0.217, 3.188], [3.369, 2.948, 1.039], [7.693, 2.21, 8.347], [6.918, 4.01, 6.16], [7.716, 9.93, 7.61], [2.134, 3.999, 3.73], [1.293, 1.747, 1.93], [0.986, 9.744, 2.852], [5.232, 3.004, 3.777], [2.599, 8.864, 5.199], [6.615, 0.532, 4.834], [1.049, 6.265, 5.541], [7.88, 4.829, 2.862], [7.146, 9.375, 3.295], [4.053, 5.361, 5.736], [7.078, 1.287, 10.488], [0.915, 2.835, 9.743], [9.749, 5.195, 6.523]]}}, "run_times": ["melt and quenches on learned NEPs in LAMMPS, and an anneal on PET-MAD-S 1.6, 6 runs (98 to 102 atoms): 2,317 to 2,646 s each on 4 vCPUs (Intel Xeon).", "r²SCAN+rVV10 relaxation in VASP, 6 runs (98 to 102 atoms): 474 to 782 s each on 16 vCPUs (AMD EPYC, Intel Xeon).", "r²SCAN response to a field in VASP, with no result, 3 runs: 38 to 4,507 s each on 16 vCPUs (AMD EPYC, Intel Xeon).", "r²SCAN+rVV10 elastic constants in VASP, 6 runs (98 to 102 atoms): 626 to 1,416 s each on 16 vCPUs (AMD EPYC, Intel Xeon).", "HSE06 levels in VASP, 4 runs (98 to 102 atoms): 59 to 146 s each on 16 vCPUs (AMD EPYC, Intel Xeon).", "r²SCAN optical spectrum in VASP, 4 runs (98 to 102 atoms): 298 to 401 s each on 16 vCPUs (AMD EPYC, Intel Xeon).", "r²SCAN response to a field in VASP (102 atoms): 986 s on 16 vCPUs (Intel Xeon).", "r²SCAN+rVV10 force constants in VASP (102 atoms): 635 s on 16 vCPUs (AMD EPYC)."]}